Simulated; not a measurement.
{"formula": "Cu3Nb2O8", "space_group": "P-1", "property": "vacancy", "of": {"defect": "Cu vacancy", "charge": 0}, "method": {"name": "r²SCAN supercell, relaxed in a fixed cell", "program": "dft", "known_error": "In 25 pure metals the vacancy's energy was 0.3 eV from the measured one on average and up to 1.1 eV off, and five vacancies other than O's in compounds with a gap were 0.2 to 1.1 eV too low; no alloy or metallic compound was checked, and of magnetic compounds only two oxides, whose O vacancies were 0.3 and 0.9 eV too high."}, "notes": ["Only the neutral defect was calculated, though in a crystal with a gap a charged one may cost less.", "An element's sites are numbered in the order in which the structure lists them.", "The remaining notes are on the crystal's structure and ground state.", "r²SCAN can choose the wrong magnetic order, or give one to a crystal that really has none."], "caution": "The crystal's structure or ground state is in some doubt; see the notes after the results.", "structure": {"cell": {"a": 5.185, "b": 5.467, "c": 6.037, "alpha": 73.08, "beta": 82.57, "gamma": 66.14}, "sites": [["Cu", "1a", 0, 0, 0], ["Cu", "2i", 0.4613, 0.0685, 0.24], ["Nb", "2i", 0.2202, 0.542, 0.6538], ["O", "2i", 0.1711, 0.3112, 0.4008], ["O", "2i", 0.2384, 0.2021, 0.8987], ["O", "2i", 0.2655, 0.7448, 0.833], ["O", "2i", 0.3621, 0.7379, 0.3689]], "relaxed_in": "r²SCAN", "starting_structure": "a calculated one from the Materials Project"}, "values": {"formation_energy_with_its_atom_put_in_its_element_eV": null, "element_as": null, "change_of_net_moment_muB": null}, "ground_state": {"method": "r²SCAN", "program": "dft", "energy_above_hull_meV_per_atom": 28, "magnetic_order": "antiferromagnetic"}, "notes_on_the_results": {"notes": ["Its energy isn't settled. It changes the moments of atoms over 5.1 Å away by up to 0.6 μB, so the supercell has left the crystal's magnetic state. In a supercell of 104 atoms that repeats every 10.9 Å, the calculation gave 2.47 eV for the vacancy on Cu2, against fcc Cu (space group Fm-3m). The cell's net moment changed by 3.00 μB. A lone vacancy's energy in this crystal may be very different, so nothing here counts as a value. A learned potential (PET-OMat) gave DFT its first guess. Seven further starting structures for DFT had a new bond between two of the vacancy's anions. Those gave no clearly lower form.", "The remaining notes are on the crystal's structure and ground state.", "Without a U, the gap in r²SCAN of a compound with moments on an open d shell can be several times too narrow."]}, "run_times": {"this_property": ["The learned potential PET-OMat, relaxations of a supercell with a vacancy (103 atoms, 2 defect positions): 1.8 min on 16 vCPUs (AMD EPYC).", "r²SCAN relaxation in a fixed cell, 11 runs (8 k-points, spin-polarised): from 1.7 min (103 atoms, 6 steps) to 6.7 min (103 atoms, 15 steps) on 16 vCPUs (AMD EPYC), summing to 45 min.", "r²SCAN single point, 7 runs (spin-polarised): from 8 s (26 atoms, 32 k-points) to 3.4 min (103 atoms, 18 k-points) on 16 vCPUs (AMD EPYC), summing to 11 min.", "Together these used 15 vCPU-hours.", "Its runs, timed or not, include those on the perfect crystal, but not any shared ones behind its element's energy."]}}